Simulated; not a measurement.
{"formula": "Rb3I2Br", "space_group": "P-3m1", "property": "refractive index and optical absorption", "method": {"name": "r²SCAN with spin–orbit coupling, by independent particles, with the shift that would give HSE06's gap without the coupling, and without excitons, local fields or phonons", "program": "dft", "known_error": "In our tests it missed 15 measured gaps of compounds of Tl, Pb or Bi by 0.4 eV on average, mostly too low, and eight refractive indices were 4% too high."}, "notes": ["Each transition is smeared by 0.1 eV, which limits how well an onset is placed.", "The onsets rest on HSE06's gap, which is too narrow in such halides, and leave out excitons, which lower a real edge and so take back part of that error. In our tests on five, that gap lay from 1.5 eV under the measured edge of absorption to 0.3 above it.", "The remaining notes are on the crystal's structure and ground state.", "The gap of a halide in r²SCAN+rVV10 is typically 25 to 35% too narrow, by our tests.", "With spin–orbit coupling a gap in r²SCAN+rVV10 is usually too narrow, so it needn't be nearer the real one than the gap without."], "structure": {"cell": {"a": 5.052, "c": 12.388}, "sites": [["Rb", "1a", 0, 0, 0], ["Rb", "2d", "1/3", "2/3", 0.3493], ["I", "2d", "1/3", "2/3", 0.8251], ["Br", "1b", 0, 0, 0.5]], "relaxed_in": "r²SCAN+rVV10", "starting_structure": "a calculated one from the Open Quantum Materials Database"}, "values": {"refractive_index_at_long_wavelengths": 1.67, "electronic_permittivity": 2.8, "refractive_index_at_589_nm": 1.71, "refractive_index_at_589_nm_by_polarisation": {"across c": 1.7, "along c": 1.71}, "birefringence_at_long_wavelengths": 0.003, "birefringence_at_589_nm": 0.003, "abbe_number": 29, "onset_of_direct_absorption_at_1_per_μm_eV": 4.67, "onset_above_band_gap_eV": 0.1, "onset_of_direct_absorption_at_10_per_μm_eV": 5.71, "direct_absorption_at_589_nm_per_μm": 0, "efficiency_of_an_ideal_solar_cell_0.5_μm_thick_by_direct_absorption_percent": 0.0}, "ground_state": {"method": "r²SCAN+rVV10", "program": "dft", "energy_above_hull_meV_per_atom": 5, "magnetic_order": "none"}, "notes_on_the_results": {"notes": ["Every transition is moved up by 0.42 eV, which without the coupling would make the least direct gap 4.88 eV, as in HSE06. The coupling narrows r²SCAN's least direct gap by 0.31 eV, to 4.16 eV, which the shift makes 4.57 eV. It narrows r²SCAN's band gap by 0.31 eV, and the same change turns the 4.88 eV in HSE06 into 4.57 eV.", "The polarisations' onsets lie close together: their spread, from where one reaches 1 per μm to where all do, is 0.08 eV.", "Up to 12 eV, the mean ε₂, smoothed by 0.1 eV, has peaks of 3.8 at 7.0 eV and 3.8 at 8.7 eV.", "Without the coupling, by the same functional and shift, absorption would reach 1 per μm at 4.93 eV, which is 0.05 eV above its band gap of 4.88 eV; the spread between polarisations would be 0.14 eV; the index at 589 nm would be 1.70; the Abbe number would be 29.5; a film's efficiency would be 0.0%."]}, "run_times": {"this_property": ["r²SCAN single point, 2 runs (6 atoms): 12 s (50 k-points) and 16 s (144 k-points) on 4 vCPUs (Intel Xeon).", "r²SCAN single point with band energies, 2 runs (6 atoms, 50 k-points): 11 s (bands at 3 k-points) and 23 s (bands at 51 k-points) on 4 vCPUs (Intel Xeon).", "HSE06 single point with band energies (6 atoms, 36 k-points, bands at 3 k-points): 10 s on 16 vCPUs (AMD EPYC).", "r²SCAN+SOC single point with band energies (6 atoms, 50 k-points, with a search for the band edges over many further k-points): 13 s on 16 vCPUs (Intel Xeon).", "r²SCAN+SOC single point with independent-particle optics (6 atoms, 72 k-points, 4,608-point k-mesh for the optics, 160 bands): 11 min on 16 vCPUs (Intel Xeon).", "r²SCAN single point with independent-particle optics (6 atoms, 72 k-points, 4,608-point k-mesh for the optics, 80 bands): 26 s on 16 vCPUs (AMD EPYC).", "r²SCAN single point with independent-particle optics (6 atoms, 72 k-points, 80 bands, k·p interpolation between the k-points): 64 s on 4 vCPUs (Intel Xeon).", "Together these used 3.2 vCPU-hours."]}}